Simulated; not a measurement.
{"formula": "YAsSe", "space_group": "I4/mmm", "property": "relaxed structure and formation energy", "method": {"name": "r²SCAN", "program": "dft", "known_error": "On compounds other than oxides and halides in our tests, it missed measured formation enthalpies by 0.06 eV per atom and volumes by 1.6% on average. Its competing phases and elements may have used any of our builds. Put on one zero, their energies agreed within 0.13 meV per atom in nine of ten, but about one magnetic run in fifty ended in another state."}, "notes": ["A learned potential took the relaxation's first steps, and DFT finished it. No distortion of lower symmetry was looked for, except any that an order of spins or orbitals brings, so the crystal may be unstable against one.", "The hull is built from a list of measured and predicted phases of these elements, in the same method. Most of those were relaxed by a learned potential and then loosely by DFT, which in a few left the potential's cell as it was.", "In our tests the cohesive energies of 22 transition metals missed by 0.4 eV per atom on average, and a compound carries its elements' errors in proportion.", "The states at the Fermi level are averaged over about 0.1 eV.", "The formation energy is relative to hcp Y (ferromagnetic in r²SCAN, unlike the real metal; the moments lower that metal by about 40 meV per Y atom), black As (not its usual form) and trigonal Se."], "structure": {"cell": {"a": 3.897, "c": 17.649}, "sites": [["Y", "4e", 0, 0, 0.1398], ["As", "4c", 0, 0.5, 0], ["Se", "4e", 0, 0, 0.3122]], "relaxed_in": "r²SCAN", "before_relaxation": {"source": "a calculated one from the Alexandria database", "space_group": "I4/mmm", "cell": {"a": 3.913, "c": 17.722}, "sites": [["Y", "4e", 0, 0, 0.1396], ["As", "4c", 0, 0.5, 0], ["Se", "4e", 0, 0, 0.3117]]}}, "values": {"formation_energy_eV_per_atom": -1.621, "energy_above_hull_meV_per_atom": 39, "cohesive_energy_eV_per_atom": 4.79, "band_gap_eV": 0.0, "states_at_fermi_level_per_eV_per_atom": 0.12, "unenhanced_sommerfeld_coefficient_mJ_per_K2_per_mol_of_atoms": 0.29, "density_g_per_cm3": 6.02, "volume_Å3_per_atom": 22.33, "magnetic_order": "none", "dimensions_of_bonding": 3, "is_polar": false, "nearest_neighbours_Å": {"As–As": 2.76, "Y–Se": 2.88}, "neighbours": {"Y": "5 Se (4 at 2.88 and 1 at 3.04 Å) and 4 As at 3.14 Å", "As": "4 As at 2.76 Å and 4 Y at 3.14 Å", "Se": "5 Y (4 at 2.88 and 1 at 3.04 Å)"}, "shortest_distances_of_other_pairs_Å": {"Y–Y": 3.9}, "lowest_mixture_of_other_formulas": [{"formula": "Y2Se3", "space_group": "Fddd", "share_of_atoms": 0.556, "formation_energy_eV_per_atom": -2.198, "structure_is_from": "the Materials Project"}, {"formula": "YAs", "space_group": "Fm-3m", "share_of_atoms": 0.222, "formation_energy_eV_per_atom": -1.816, "structure_is_from": "the Materials Project"}, {"formula": "As", "share_of_atoms": 0.222}], "energy_above_that_mixture_meV_per_atom": 3}, "notes_on_the_results": {"notes": ["Through its 4 As and 5 Se, Y shares faces with 5 Y, edges with 4 Y, and corners with 8 Y.", "The crystal lies 39 meV per atom above another structure of this formula, one from the Materials Project in space group Pnma. That structure has a formation energy of −1.660 eV per atom and 22.5 Å³ per atom, and is listed with 12 atoms in its primitive cell. On its own mesh of k-points, that structure's gap is 0.6 eV in r²SCAN (a full calculation, which looks between those k-points, may find it up to 1 eV narrower, or closed). The Materials Project or the COD lists a sample in that space group.", "No lower state came from starting with parallel spins.", "It has no gap, as the valence and conduction bands overlap, by at least 0.30 eV."]}, "run_times": {"relaxation_and_ground_state": ["The learned potential PET-MAD, first guess at the structure, which DFT may not use (6 atoms): 10 s on 4 vCPUs (Intel Xeon).", "r²SCAN single point, 5 runs (6 atoms): from 6 s (243 k-points, light settings) to 17 s (675 k-points) on 4 vCPUs (Intel Xeon), summing to 60 s.", "r²SCAN relaxation (6 atoms, 400 k-points, 5 steps): 16 s on 4 vCPUs (Intel Xeon).", "r²SCAN relaxation (6 atoms, 675 k-points, 4 steps): 12 s on 16 vCPUs (Intel Xeon).", "r²SCAN single point with band energies, 3 runs (6 atoms, 400 k-points): from 19 s (bands at 41 k-points) to 31 s (bands at 157 k-points) on 4 vCPUs (Intel Xeon), summing to 74 s.", "r²SCAN single point with band energies (6 atoms, 400 k-points, bands at 546 k-points): 8 s on 16 vCPUs (AMD EPYC).", "Together these used 16 vCPU-minutes."]}}